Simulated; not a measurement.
{"formula": "MgNi4In", "space_group": "F-43m", "property": "orbital make-up of the electronic states", "method": {"name": "r²SCAN, with Löwdin's projections of the states", "program": "our DFT code", "known_error": "In our tests on 61 crystals, our DFT code and VASP agreed within 0.05 eV on a centre and 1 point on a share nine times in ten, but another choice of orbitals often changes a share by 10 to 60% of itself, and typically moves a centre by 0.1 eV, or by 0.3 for an early metal's d and 0.7 for a metal's p."}, "notes": ["Our DFT code projects the states on free atoms' orbitals, made orthogonal by Löwdin's method, and our own script averages over energy, so counts and shares are approximate.", "A shell's centre is the mean energy of the middle 80% of its filled states, over all its element's atoms, and its marks are the means around their 10% and 90% points. Its count includes its share of the bonds, so a formally empty shell has one too.", "Energies are from the Fermi level, and states are counted down to −12 eV, or −17 for In 5s and In 5p. A shell may have gaps between its marks, so its centre is a mean and needn't be a level. Weight in a distant band can pull a mark far out, and the centre too.", "Densities of states are of both spins, and are converged to about 5%, except beside narrow peaks and in dips. Those at the Fermi level are averaged over about 0.1 eV, so beside a steep edge they take in its tail.", "The rest of the states lies in shells that aren't named, such as most elements' outer s, or in no orbital, as between the atoms. Most metals' empty p shells aren't projected on, so their neighbours' counts and shares take in part of that weight.", "These states are calculated without spin–orbit coupling, which would split In 5p."], "structure": {"cell": {"a": 6.803}, "sites": [["Mg", "4a", 0, 0, 0], ["Ni", "16e", 0.625, 0.625, 0.625], ["In", "4c", 0.25, 0.25, 0.25]], "relaxed_in": "r²SCAN", "starting_structure": "a calculated one from the Alexandria database"}, "values": {"filled_shells": {"Ni 3d": {"electrons_per_atom": 8.9, "centre_eV": -1.82, "lower_mark_eV": -3.5, "upper_mark_eV": -0.5}, "In 5s": {"electrons_per_atom": 1.4, "centre_eV": -6.66, "lower_mark_eV": -8.7, "upper_mark_eV": -1.8}, "In 5p": {"electrons_per_atom": 2.7, "centre_eV": -3.97, "lower_mark_eV": -6.3, "upper_mark_eV": -1.6}}, "states_at_the_fermi_level_per_eV_per_atom": 0.89, "mean_states_per_eV_per_atom_in_ranges_from_the_fermi_level": {"−1.5 to 0 eV": 1.83, "−0.3 to 0 eV": 1.27, "0 to 0.3 eV": 0.76, "0 to 1.5 eV": 0.52}, "shares_at_the_fermi_level_percent": {"Ni 3d": 79, "In 5p": 6, "In 5s": 3, "the rest": 11}, "states_at_the_fermi_level_per_eV_per_atom_of_its_element": {"Ni 3d": 1.06, "In 5s": 0.17, "In 5p": 0.34}}, "ground_state": {"method": "r²SCAN", "program": "our DFT code", "energy_above_hull_meV_per_atom": 25, "magnetic_order": "none"}, "notes_on_the_results": {"notes": ["Within 1.5 eV of the Fermi level the density of states, per eV and atom and averaged over about 0.1 eV, is highest (3.41) at −0.85 eV. It stays above half of that from −1.13 to −0.63 eV. Within 1.5 eV of the Fermi level it is lowest (0.24) at the upper end of that range."]}, "run_times": {"this_property": ["Our DFT code, r²SCAN single point with density of states (6 atoms, 9×9×9 k-mesh, 17×17×17 k-mesh for the density of states): 29 s on 4 vCPUs (AMD EPYC)."]}}